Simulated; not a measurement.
{"formula": "CoNi5Cu2", "space_group": "I4/mmm", "property": "electric field gradients and quadrupole couplings", "method": {"name": "r²SCAN", "program": "our DFT code", "known_error": "In our tests on 74 crystals, none a known magnet or with a U, 83 quadrupole couplings lay typically 10% from the measured ones, but small ones can be far off, and in four salts with nearly degenerate d orbitals Fe's Mössbauer splittings were mostly 1.6 to 3 times too large."}, "notes": ["The gradients are for atoms at rest. Vzz is the tensor's principal value of largest size. A coupling is the size of eQVzz/h, for the isotope's tabulated quadrupole moment Q (Stone, IAEA, INDC(NDS)-0833, 2021). A site's number counts its element's sites in the structure's order.", "The gradients are those of the magnetic state, whose order, uneven filling of the orbitals or slight distortion can give a site a gradient or an asymmetry that the structure's symmetry forbids. Where it makes a site's atoms differ, the largest is given. An NQR line leaves out the hyperfine field of that order, which would split it.", "The remaining notes are on the crystal's structure and ground state.", "r²SCAN puts the magnetic metals Cr, Fe and Co too low in energy beside many of their compounds, so one that has been made can seem unstable, most of all where that element is among its competing phases.", "r²SCAN can give a metal moments that are too large, or that the real one lacks, and can choose the wrong order."], "caution": "Some of these results are doubtful; see the notes after them.", "structure": {"cell": {"a": 3.539, "c": 13.783}, "sites": [["Co", "2a", 0, 0, 0], ["Ni", "2b", 0, 0, 0.5], ["Ni", "8g", 0, 0.5, 0.1206], ["Cu", "4e", 0, 0, 0.2502]], "relaxed_in": "r²SCAN", "starting_structure": "a calculated one from the Alexandria database"}, "values": {"sites": {"Co": {"Vzz_1e21_V_per_m2": 2.27, "asymmetry": 0.0, "isotope": "59Co", "quadrupole_coupling_size_MHz": 23.1, "highest_NQR_line_MHz": 4.95}, "Ni1": {"Vzz_1e21_V_per_m2": 0.45, "asymmetry": 0.0, "isotope": "61Ni", "quadrupole_coupling_size_MHz": 1.78, "highest_NQR_line_MHz": 0.888}, "Ni2": {"Vzz_1e21_V_per_m2": -0.27, "asymmetry": 0.18, "isotope": "61Ni", "quadrupole_coupling_size_MHz": 1.05, "highest_NQR_line_MHz": 0.53}, "Cu": {"Vzz_1e21_V_per_m2": 0.09, "asymmetry": 0.0, "Vzz_axis": "along c", "isotope": "63Cu", "quadrupole_coupling_size_MHz": 0.499, "highest_NQR_line_MHz": 0.249}}}, "ground_state": {"method": "r²SCAN", "program": "our DFT code", "energy_above_hull_meV_per_atom": 35, "magnetic_order": "antiferromagnetic", "kind_of_order_is_decided_in_this_method": false}, "notes_on_the_results": {"notes": ["At Cu, a coarser mesh of k-points changes the gradient by 5%.", "By Löwdin's projections, Cu's d orbitals hold 9.76 electrons, and dxy + dx²−y² − (dxz + dyz)/2 − dz² is +0.01, with z along the axis of Vzz. These counts move charge from anions to cations, so they compare only between sites with like neighbours, and to about 0.03 electron. A positive imbalance makes Vzz more positive, but uneven p orbitals, which aren't counted, often outweigh it.", "The gradient at Ni1 and Ni2 is less sure than the known error says. In our repeats of gradients over 0.3 × 10²¹ V/m² that passed our other checks, our DFT code's and VASP's sizes differed by over a quarter at 17 of 48 sites of Ni and 12 of 44 of Ir, against 4% of all others.", "At Co, Ni1 and Ni2, a coarser mesh of k-points may change the gradient by up to a quarter, or by 0.04 × 10²¹ V/m² where it is small.", "The remaining notes are on the crystal's structure and ground state.", "The magnetic order is undecided, since the lowest states are too close to rank with confidence."]}, "run_times": {"this_property": ["Our DFT code, r²SCAN single point with electric field gradients, 2 runs (16 atoms, spin-polarised): 89 s (512 k-points) and 2.3 min (1,176 k-points) on 16 vCPUs (AMD EPYC).", "Our DFT code, r²SCAN single point (16 atoms, 512 k-points, spin-polarised): 1.8 min on 16 vCPUs (Intel Xeon).", "Together these used 89 vCPU-minutes."]}}